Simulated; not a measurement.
{"formula": "Ba2VO(PO4)2", "space_group": "C2/c", "property": "electric field gradients and quadrupole couplings", "method": {"name": "r²SCAN+U (U = 1 eV on V)", "program": "dft", "known_error": "In our tests on 74 crystals, none a known magnet or with a U, 83 quadrupole couplings lay typically 10% from the measured ones, but small ones can be far off, and in four salts with nearly degenerate d orbitals Fe's Mössbauer splittings were mostly 1.6 to 3 times too large."}, "notes": ["The gradients are for atoms at rest. Vzz is the tensor's principal value of largest size. A coupling is the size of eQVzz/h, for the isotope's tabulated quadrupole moment Q (Stone, IAEA, INDC(NDS)-0833, 2021). A site's number counts its element's sites in the structure's order.", "The gradients are those of the magnetic state, whose order, uneven filling of the orbitals or slight distortion can give a site a gradient or an asymmetry that the structure's symmetry forbids. Where it makes a site's atoms differ, the largest is given. An NQR line leaves out the hyperfine field of that order, which would split it.", "The remaining notes are on the crystal's structure and ground state.", "A measured crystal that otherwise matches it is reported with a distortion to a lower symmetry, which the calculated one lacks.", "r²SCAN+U can choose the wrong magnetic order, or give one to a crystal that really has none.", "A U can give moments to a compound with one d electron that really has none, as it does the metal SrVO₃, and VO₂, whose ions really pair."], "caution": "Some of these results are doubtful; see the notes after them.", "values": {"sites": {"Ba": {"Vzz_1e21_V_per_m2": 7.26, "asymmetry": 0.58, "isotope": "137Ba", "quadrupole_coupling_size_MHz": 41.4, "highest_NQR_line_MHz": 21.8}, "V": {"Vzz_1e21_V_per_m2": 7.43, "asymmetry": 0.32, "Vzz_axis": "along b (towards a neighbouring O)", "isotope": "51V", "quadrupole_coupling_size_MHz": 9.34, "highest_NQR_line_MHz": 1.98}, "P": {"Vzz_1e21_V_per_m2": -2.11, "asymmetry": 0.9}, "O1": {"Vzz_1e21_V_per_m2": -0.24, "asymmetry": 0.58, "isotope": "17O", "quadrupole_coupling_size_MHz": 0.148, "highest_NQR_line_MHz": 0.042}, "O2": {"Vzz_1e21_V_per_m2": 9.33, "asymmetry": 0.59, "isotope": "17O", "quadrupole_coupling_size_MHz": 5.77, "highest_NQR_line_MHz": 1.63}, "O3": {"Vzz_1e21_V_per_m2": 8.53, "asymmetry": 0.1, "isotope": "17O", "quadrupole_coupling_size_MHz": 5.28, "highest_NQR_line_MHz": 1.58}, "O4": {"Vzz_1e21_V_per_m2": 7.46, "asymmetry": 0.08, "isotope": "17O", "quadrupole_coupling_size_MHz": 4.62, "highest_NQR_line_MHz": 1.38}, "O5": {"Vzz_1e21_V_per_m2": 7.59, "asymmetry": 0.1, "isotope": "17O", "quadrupole_coupling_size_MHz": 4.7, "highest_NQR_line_MHz": 1.41}}}, "structure": {"cell": {"a": 17.633, "b": 5.483, "c": 9.453, "beta": 110.28}, "sites": [["Ba", "8f", 0.1628, 0.0183, 0.3271], ["V", "4e", 0, 0.5655, 0.25], ["P", "8f", 0.1306, 0.4688, 0.5743], ["O", "4e", 0, 0.8626, 0.25], ["O", "8f", 0.0556, 0.401, 0.4351], ["O", "8f", 0.1037, 0.4868, 0.7149], ["O", "8f", 0.1694, 0.29, 0.0582], ["O", "8f", 0.1909, 0.2572, 0.6016]], "relaxed_in": "r²SCAN+U (U = 1 eV on V)", "starting_structure": "a calculated one from the Materials Project"}, "ground_state": {"method": "r²SCAN+U", "program": "dft", "energy_above_hull_meV_per_atom": 0, "magnetic_order": "ferromagnetic", "kind_of_order_is_decided_in_this_method": false}, "notes_on_the_results": {"notes": ["By Löwdin's projections, V's d orbitals hold 3.21 electrons, and dxy + dx²−y² − (dxz + dyz)/2 − dz² is +0.37, with z along the axis of Vzz. These counts move charge from anions to cations, so they compare only between sites with like neighbours, and to about 0.03 electron. A positive imbalance makes Vzz more positive, but uneven p orbitals, which aren't counted, often outweigh it.", "Where the asymmetry is near 1, Vzz's sign and axis say little.", "The remaining notes are on the crystal's structure and ground state.", "The magnetic order is undecided, since the lowest states are too close to rank with confidence.", "The electrons with a U may settle in several states, and this is the lowest that a search found in this cell."]}, "run_times": {"this_property": ["r²SCAN+U single point with electric field gradients (28 atoms, 120 k-points, spin-polarised): 38 s on 16 vCPUs (AMD EPYC).", "r²SCAN+U single point (28 atoms, 120 k-points, spin-polarised): 54 s on 16 vCPUs (AMD EPYC).", "Together these used 25 vCPU-minutes."]}}